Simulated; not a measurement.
{"formula": "Na2NpVO6", "space_group": "C2/m", "property": "Bader charges", "method": {"name": "r²SCAN+U (U = 1 eV on Np and 1 eV on V), with Bader's analysis of the density", "program": "our DFT code", "known_error": "In our tests on over 100 crystals, our DFT code's and VASP's mean charges of an element differed by 0.01 e in the median, and by about 0.3 e at most, in perchlorates, where our DFT code's match a calculation with all the electrons."}, "notes": ["A Bader charge is not an oxidation state: in a salt it's usually smaller, and in an alloy it also counts how the atoms share the space.", "Our own script averages the atoms' charges, and gives any maximum of the density on a bond between two like atoms of a non-metal or metalloid to those atoms.", "The values leave out spin–orbit coupling.", "The remaining notes are on the crystal's structure and ground state.", "The ground state's moments on neptunium are the spins alone, without the orbital moments that spin–orbit coupling brings. The real moments on neptunium, and their order, may be quite different, or they may vanish.", "In our tests on oxides, the gap in r²SCAN with a U missed measured ones by 0.5 eV on average, and was about as often too wide as too narrow.", "With spin–orbit coupling a gap in r²SCAN+U is usually too narrow, so it needn't be nearer the real one than the gap without.", "r²SCAN+U can choose the wrong magnetic order, or give one to a crystal that really has none."], "structure": {"cell": {"a": 9.464, "b": 5.608, "c": 5.525, "beta": 124.75}, "sites": [["Na", "4i", 0.2527, 0, 0.7662], ["Np", "2a", 0, 0, 0], ["V", "2d", 0, 0.5, 0.5], ["O", "4i", 0.2731, 0, 0.3604], ["O", "8j", 0.0471, 0.2509, 0.7966]], "relaxed_in": "r²SCAN+U (U = 1 eV on Np and 1 eV on V)", "starting_structure": "a calculated one from the Alexandria database"}, "values": {"mean_charges_e": {"Na": 0.89, "Np": 2.82, "V": 2.24, "O": -1.14}, "mean_basin_volumes_Å3": {"Na": 8.3, "Np": 14.0, "V": 6.9, "O": 13.8}}, "ground_state": {"method": "r²SCAN+U", "program": "our DFT code", "energy_above_hull_meV_per_atom": 123, "magnetic_order": "antiferromagnetic"}, "run_times": {"this_property": ["Our DFT code, r²SCAN+U single point with Bader charges (20 atoms, 192 k-points, spin-polarised): 95 s on 16 vCPUs (Intel Xeon)."]}}